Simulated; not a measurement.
{"formula": "Sr3Ga2Sb4", "space_group": "C2/c", "property": "spin–orbit splittings at the band edges", "method": {"name": "r²SCAN with spin–orbit coupling", "program": "dft", "known_error": "In our tests on 11 semiconductors with no atom heavier than tellurium, r²SCAN's split-off energies were typically 5% under the measured ones (in Carrier and Wei, arXiv:cond-mat/0403409), while its gaps are usually too narrow, and its spin splittings have had only one test against measurement (Sakano et al., arXiv:1205.3005)."}, "notes": ["The bands, and so the gap, were made self-consistent with spin–orbit coupling, with no atom moved.", "The crystal has an inversion, which with time reversal keeps every level twofold, so no band's spins are split.", "Coordinates of k are in the reciprocal axes of the conventional cell."], "caution": "Some of these results are doubtful; see the notes after them.", "structure": {"cell": {"a": 14.378, "b": 11.261, "c": 7.182, "beta": 91.87}, "sites": [["Sr", "4e", 0, 0.103, 0.25], ["Sr", "8f", 0.1221, 0.3758, 0.9815], ["Ga", "8f", 0.204, 0.1182, 0.5832], ["Sb", "8f", 0.1161, 0.3259, 0.4834], ["Sb", "8f", 0.1536, 0.0887, 0.9312]], "relaxed_in": "r²SCAN+rVV10", "starting_structure": "a calculated one from the Alexandria database"}, "values": {"r²SCAN_gap_without_the_coupling_eV": 0.32, "r²SCAN_gap_with_the_coupling_eV": 0.22, "valence_top_at": "Γ", "conduction_bottom_at": "near k = (0.35, 0, −0.02)", "valence_spin_splitting_meV": 0, "valence_spin_splitting_coefficient_α_eV_Å": 0, "conduction_spin_splitting_meV": 0, "conduction_spin_splitting_coefficient_α_eV_Å": 0}, "ground_state": {"method": "r²SCAN+rVV10", "program": "dft", "energy_above_hull_meV_per_atom": 37, "magnetic_order": "none"}, "notes_on_the_results": {"notes": ["Without the coupling, the valence edge at Γ has three levels within 622 meV. With it, the second pair of levels there lies 483 meV lower than the first, and the third 1.02 eV lower. The closest fit to one threefold level has a split-off energy of 654 meV. That doesn't count as a value, since levels so far apart may be unrelated, and fit by chance.", "Without the coupling, the conduction edge isn't a threefold level that lies clear of the other bands, so it gets no split-off energy.", "The remaining notes are on the crystal's structure and ground state.", "In r²SCAN+rVV10, a gap as narrow as this crystal's is often half the real one, or less."]}, "run_times": {"this_property": ["r²SCAN single point (18 atoms, 16 k-points): 13 s on 4 vCPUs (AMD EPYC).", "r²SCAN single point (18 atoms, 64 k-points): 10 s on 16 vCPUs (AMD EPYC).", "r²SCAN single point with band energies, 3 runs (18 atoms, 48 k-points): from 16 s (bands at 21 k-points) to 23 s (bands at 76 k-points) on 16 vCPUs (AMD EPYC), summing to 57 s.", "r²SCAN+SOC single point with band energies (18 atoms, 30 k-points, with a search for the band edges over many further k-points): 34 s on 16 vCPUs (AMD EPYC).", "Together these used 28 vCPU-minutes."]}}